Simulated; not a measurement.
{"formula": "ScZr3Zn8", "space_group": "R3m", "property": "magnetic ground state among collinear orders", "method": {"name": "r²SCAN", "program": "dft", "known_error": "On metals with no moment on V to Ni or in an f shell in our tests, it told rightly whether a magnet has a net moment or is an antiferromagnet in 4 of 7, gave moments to 7 of 18 that have no magnetic order, and made weak magnets' moments several times too large. Its competing phases and elements may have used any of our builds. Put on one zero, their energies agreed within 0.13 meV per atom in nine of ten, but about one magnetic run in fifty ended in another state."}, "notes": ["The moments are spins alone, and a site's is that within a sphere whose radius is about 0.4 of its atom's shortest bond.", "A label such as Zr1 counts that element's sites, in the structure's order.", "The polarisation is averaged over about 0.1 eV.", "r²SCAN can give a metal moments that are too large, or that the real one lacks, and can choose the wrong order."], "caution": "Some of these results are doubtful; see the notes after them.", "structure": {"cell": {"a": 5.199, "c": 25.488}, "sites": [["Sc", "3a", 0, 0, 0], ["Zr", "3a", 0, 0, 0.1257], ["Zr", "3a", 0, 0, 0.4991], ["Zr", "3a", 0, 0, 0.6237], ["Zn", "3a", 0, 0, 0.312], ["Zn", "3a", 0, 0, 0.812], ["Zn", "9b", 0.167, 0.833, 0.3952], ["Zn", "9b", 0.1667, 0.8333, 0.8957]], "relaxed_in": "r²SCAN", "starting_structure": "a calculated one from the Alexandria database"}, "values": {"magnetic_order": "ferromagnetic", "kind_of_order_is_decided_in_this_method": true, "net_moment_μB_per_formula_unit": 4.06, "magnetisation_T": 0.24, "site_moments_μB": {"Sc": 0.5, "Zr1": 0.7, "Zr2": 0.71, "Zr3": 0.64}, "spin_polarisation_at_fermi_level_percent": 11, "list_of_orders": [{"order": "parallel spins", "energy_meV_per_magnetic_atom": 0}, {"order": "spins opposed in none of the Zr1–Zr2 pairs at 3.17 Å, none of the Zr2–Zr3 pairs at 3.17 Å, none of the Sc–Zr3 pairs at 3.20 Å and all of the Sc–Zr1 pairs at 3.20 Å (0.3 μB on Sc)", "energy_meV_per_magnetic_atom": 9.1}, {"order": "spins opposed in none of the Zr1–Zr2 pairs at 3.17 Å, all of the Zr2–Zr3 pairs at 3.17 Å, none of the Sc–Zr3 pairs at 3.20 Å and none of the Sc–Zr1 pairs at 3.20 Å", "energy_meV_per_magnetic_atom": 12.8}]}, "ground_state": {"method": "r²SCAN", "program": "dft", "energy_above_hull_meV_per_atom": 15}, "notes_on_the_results": {"notes": ["By their coarse meshes of k-points, the list's energies can be several meV off.", "This is the lowest state found from 34 collinear starts. The list's distances and energies, per Sc or Zr atom, are from rougher runs with fewer k-points, on the structure relaxed from parallel spins. With the two compared states relaxed and with the full k-points, the best other state lies 6.3 meV per Sc or Zr atom higher. The list leaves out further states, from +17.9 up."]}}